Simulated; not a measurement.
{"formula": "BaAl4O7", "space_group": "Pnma", "property": "point defect", "of": {"defect": "Ti on Al's site", "site": ["Al", "8d", 0.0922, 0.6319, 0.2937]}, "method": {"name": "r²SCAN supercell at one k-point, searched from several starting structures in PBEsol, corrected for its size, and set against HSE06's band edges", "program": "VASP 6.6.1, with our DFT code for the band edges and the permittivity, and pydefect 0.10.1 for the correction", "known_error": "Twenty-nine levels of Ti to Cu, nearly all in tetrahedral semiconductors, were 0.2 eV from measured ones on average, but both in gaps of over 3.5 eV were 0.8 too high; formation energies were 0.5 eV off for Schottky and Frenkel pairs, nearly all in halides, and a like calculation of neutral oxygen vacancies was 0.8 eV off."}, "notes": ["Charges from +1 to −1 were calculated, in a supercell of 96 atoms whose images lie 9.8 Å apart. There, at one mean-value k-point, away from Γ, VASP relaxed twelve defect structures with PBEsol, and then, with r²SCAN, the best at each charge that the defect held. A relaxation stops, often at its first step in the second functional, once it is predicted to gain under 4 meV more in the first or 8 meV in the second, and that gain is counted. One that runs out of steps may have up to 50 meV left. The size correction (after Kumagai and Oba) uses a static permittivity of 8.6 to 16.8 by axis. Of two sites it is on the one that is lowest at a charge of +1, by 0.30 eV in PBEsol. Its other charges were started only there, and on another site its levels may differ.", "Each charge's spin was chosen at a k-point that splits degenerate levels, and in PBEsol unless another came close there, so a higher one may be the true one. Only the nearest neighbours are listed, so longer bonds may be left out.", "The remaining notes are on the crystal's structure and ground state.", "The gap in r²SCAN is typically 20 to 30% too narrow, by our tests."], "caution": "Some of these results are doubtful; see the notes after them.", "values": {"stable_charges": null, "transition_levels": null, "formation_energy_with_fermi_level_at_valence_band_top_eV": null, "formation_energy_with_fermi_level_in_mid_gap_eV": null}, "structure": {"cell": {"a": 10.264, "b": 12.891, "c": 4.898}, "sites": [["Ba", "4c", 0.1664, 0.25, 0.2266], ["Al", "8d", 0.0922, 0.6319, 0.2937], ["Al", "8d", 0.1569, 0.0016, 0.7997], ["O", "4c", 0.3384, 0.25, 0.7082], ["O", "8d", 0.0693, 0.1162, 0.8024], ["O", "8d", 0.1097, 0.6134, 0.6454], ["O", "8d", 0.1899, 0.5312, 0.1453]], "relaxed_in": "r²SCAN", "starting_structure": "a calculated one from the Materials Project"}, "ground_state": {"method": "r²SCAN", "program": "our DFT code", "energy_above_hull_meV_per_atom": 40, "magnetic_order": "none"}, "notes_on_the_results": {"notes": ["The band edges are HSE06's, by our DFT code, 6.0 eV apart. Aligned by the mean electrostatic potential, HSE06's valence-band top lies 0.82 eV below r²SCAN's, and its conduction-band bottom 0.17 eV above r²SCAN's, whose gap is 5.05 eV with the supercell's settings. Unless it is said below, a deep level stays put while those edges move, so its depth changes by that edge's shift.", "The defect's levels aren't settled, since at a charge of −1 a run didn't finish or didn't settle.", "The study goes on without counting those runs of the defect, so none of the numbers below is settled. As the Fermi level rises through the gap, the defect's charge goes from +1 to 0, then −1. (+1/0) lies 4.98 eV above the valence-band top and 1.05 eV below the conduction-band bottom. (0/−1) lies 5.97 eV above the valence-band top and 0.07 eV below the conduction-band bottom. A missing state could only deepen the donor level.", "At a charge of +1, it has 4 O at 1.79 to 1.88 Å, where Al had 4 O at 1.73 to 1.79 Å. At a charge of 0, with one unpaired electron and 93% of the atoms' spin on one Ti, it has 4 O at 1.88 to 2.00 Å, where Al had 4 O at 1.73 to 1.79 Å. At a charge of −1, it has 4 O at 1.84 to 2.03 Å, where Al had 4 O at 1.73 to 1.79 Å.", "Formation energy, not settled: −0.47 eV with the Fermi level in mid-gap (−3.49 eV at the valence-band top and 1.43 eV at the conduction-band bottom), under the conditions of growth that favour the defect most, with chemical potentials, counted from the elements at 0 K, of −0.80 eV for Ti and −1.10 eV for Al, in equilibrium with solid Ba₂Al₆O₁₁ (structure by analogy), solid Ba₇Al₆₄O₁₀₃ from the Materials Project, solid TiO from the Materials Project and solid Ba₂Ti₁₃O₂₂ from the Materials Project. Where the energy is below zero, the defect would form until it had moved the Fermi level. These energies put the crystal 40 meV per atom above its competing phases of other formulas, so it is taken as level with them, which narrows the chemical potentials' range or fixes them.", "At a charge of 0 the defect can capture a hole from the valence-band top, which frees 4.98 eV. Its luminescence isn't settled, since its levels aren't, so these numbers are only for information. The atoms then move, by 4.7 amu^½ Å in mass-weighted distance, and give 1.67 eV to phonons, so the emission peaks at 3.31 eV. Of that relaxation, 0.51 eV is the correction for the cell's size, mostly for the ions' polarisation beyond it. The motion and its forces are only those within the cell. By the forces that set off that motion, the phonons' mean energy is 76 meV, and so the Huang–Rhys factor is 22. That makes the band 0.84 eV wide at half its height in the cold, and 0.89 eV at 300 K. The two states' parabolas cross 1.6 eV up, which is the classical barrier to capture without light. Any error in HSE06's gap passes into these energies.", "At a charge of −1 at least one starting structure didn't settle, or rearranged the whole cell, and is left out. Where Ti has a partly filled d or f shell, its levels are less sure, since r²SCAN misplaces such a shell.", "The remaining notes are on the crystal's structure and ground state.", "The crystal's relaxation began in space group Pmc2_1 with 48 atoms in the primitive cell, and ended within 0.03 Å of the higher symmetry of space group Pnma.", "Another structure of this formula, one built by analogy with a form of SrAl₄O₇, in space group C2/c, lies 24 meV per atom below the crystal."]}, "run_times": {"this_property": ["Our DFT code, r²SCAN single point (48 atoms, 16 k-points): 42 s on 4 vCPUs (Intel Xeon).", "Our DFT code, r²SCAN single point (48 atoms, 72 k-points): 41 s on 16 vCPUs (Intel Xeon).", "Our DFT code, HSE06 single point with band energies (48 atoms, 8 k-points, bands at 1 k-point): 91 s on 32 vCPUs (AMD EPYC).", "Our DFT code, r²SCAN single point with band energies (48 atoms, 32 k-points, bands at 4 k-points): 15 s on 16 vCPUs (AMD EPYC).", "Our DFT code, r²SCAN DFPT Γ-point phonons, permittivity and Born charges with their ground state (48 atoms, 16 k-points, further k-points of its own for the field's response): 4.8 min on 16 vCPUs (Intel Xeon).", "pydefect, finite-size charge corrections, 12 runs: 2 to 3 s each on 4 vCPUs (Intel Xeon), summing to 25 s.", "Its runs, timed or not, include those on the perfect crystal, and any on an element, but not those behind its hull of competing phases."]}}